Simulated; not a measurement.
{"formula": "CsUO2(NO3)3", "space_group": "R-3c", "property": "infrared spectrum", "method": {"name": "r²SCAN, from the harmonic vibrations at Γ and the Born charges", "program": "dft", "known_error": "In our tests of r²SCAN on 200 measured infrared and Raman lines of 41 crystals, half of the frequencies were within 1.6% and nine in ten within 7%, soft ones worst, but no intensity was compared with a measurement."}, "notes": ["By symmetry, the optical modes are 6A1g + 15Eg, seen in Raman spectra alone; 9A2u + 16Eu, seen in infrared spectra alone; and 7A1u + 9A2g, seen in neither.", "Only a few kinds of bond are examined in naming a mode's motion, so it may also stretch others.", "The lines are at their harmonic, transverse frequencies. Stability away from Γ wasn't calculated. Intensities are areas, averaged over directions and for a mole of the formula as it's written. A relative one has the largest as 100, and is null where symmetry forbids the line. Brackets give the direction of the field that is absorbed. Only the main shares of the kinetic energy are given.", "In our test on UO₂F₂, two programs' U–O stretches differed by 5 to 7%.", "The values leave out spin–orbit coupling.", "The remaining notes are on the crystal's structure and ground state.", "Where empty 5f levels set the gap, that in r²SCAN can be far narrower than a hybrid functional's, and we haven't tested it against measurement.", "With spin–orbit coupling a gap in r²SCAN is usually too narrow, so it needn't be nearer the real one than the gap without."], "values": {"infrared_active_lines": 25, "strongest_line_cm-1": 1536, "its_intensity_km_per_mol": 3117, "total_intensity_km_per_mol": 6631, "highest_polar_longitudinal_frequency_cm-1": 1576, "lines": [{"frequency_cm-1": 33, "symmetry": "Eg", "relative_intensity": null, "raman_active": true, "kinetic_energy": "U 59%, O 34%"}, {"frequency_cm-1": 38, "symmetry": "Eu (⊥ c)", "relative_intensity": 0, "raman_active": false, "kinetic_energy": "Cs 57%, O 27%"}, {"frequency_cm-1": 44, "symmetry": "Eg", "relative_intensity": null, "raman_active": true, "kinetic_energy": "O 81%, N 19%", "motion": "shifts NO₃ groups"}, {"frequency_cm-1": 45, "symmetry": "A2g", "relative_intensity": null, "raman_active": false, "kinetic_energy": "U 71%, O 26%"}, {"frequency_cm-1": 55, "symmetry": "Eu (⊥ c)", "relative_intensity": 0, "raman_active": false, "kinetic_energy": "Cs 94%"}, {"frequency_cm-1": 59, "symmetry": "A2u (∥ c)", "relative_intensity": 0, "raman_active": false, "kinetic_energy": "O 42%, Cs 38%"}, {"frequency_cm-1": 66, "symmetry": "Eu (⊥ c)", "relative_intensity": 0, "raman_active": false, "kinetic_energy": "O 65%, Cs 17%"}, {"frequency_cm-1": 67, "symmetry": "A1u", "relative_intensity": null, "raman_active": false, "kinetic_energy": "Cs 99%"}, {"frequency_cm-1": 68, "symmetry": "A2g", "relative_intensity": null, "raman_active": false, "kinetic_energy": "O 79%, N 20%", "motion": "shifts NO₃ groups"}, {"frequency_cm-1": 77, "symmetry": "A2u (∥ c)", "relative_intensity": 0, "raman_active": false, "kinetic_energy": "O 64%, U 24%"}, {"frequency_cm-1": 86, "symmetry": "A2u (∥ c)", "relative_intensity": 0, "raman_active": false, "kinetic_energy": "O 45%, Cs 39%"}, {"frequency_cm-1": 92, "symmetry": "Eg", "relative_intensity": null, "raman_active": true, "kinetic_energy": "O 97%", "motion": "turns NO₃ groups"}, {"frequency_cm-1": 96, "symmetry": "A2g", "relative_intensity": null, "raman_active": false, "kinetic_energy": "O 81%, N 17%", "motion": "shifts NO₃ groups"}, {"frequency_cm-1": 98, "symmetry": "Eu (⊥ c)", "relative_intensity": 0, "raman_active": false, "kinetic_energy": "O 93%", "motion": "turns NO₃ groups"}, {"frequency_cm-1": 100, "symmetry": "Eg", "relative_intensity": null, "raman_active": true, "kinetic_energy": "O 78%, N 19%", "motion": "shifts NO₃ groups"}, {"frequency_cm-1": 107, "symmetry": "Eu (⊥ c)", "relative_intensity": 0, "raman_active": false, "kinetic_energy": "O 73%, N 15%", "motion": "shifts NO₃ groups"}, {"frequency_cm-1": 111, "symmetry": "A1u", "relative_intensity": null, "raman_active": false, "kinetic_energy": "O 99%", "motion": "turns NO₃ groups"}, {"frequency_cm-1": 122, "symmetry": "Eu (⊥ c)", "relative_intensity": 0, "raman_active": false, "kinetic_energy": "O 98%", "motion": "turns NO₃ groups"}, {"frequency_cm-1": 131, "symmetry": "A1g", "relative_intensity": null, "raman_active": true, "kinetic_energy": "O 100%", "motion": "turns NO₃ groups"}, {"frequency_cm-1": 150, "symmetry": "Eg", "relative_intensity": null, "raman_active": true, "kinetic_energy": "O 99%", "motion": "turns NO₃ groups"}, {"frequency_cm-1": 162, "symmetry": "A2g", "relative_intensity": null, "raman_active": false, "kinetic_energy": "O 81%", "motion": "turns NO₃ groups"}, {"frequency_cm-1": 171, "symmetry": "A2u (∥ c)", "relative_intensity": 0, "raman_active": false, "kinetic_energy": "O 86%", "motion": "turns NO₃ groups"}, {"frequency_cm-1": 205, "symmetry": "Eg", "relative_intensity": null, "raman_active": true, "kinetic_energy": "O 88%"}, {"frequency_cm-1": 206, "symmetry": "Eu (⊥ c)", "relative_intensity": 0, "raman_active": false, "kinetic_energy": "O 97%"}, {"frequency_cm-1": 215, "symmetry": "Eu (⊥ c)", "relative_intensity": 2, "raman_active": false, "kinetic_energy": "O 81%", "motion": "shifts NO₃ groups"}, {"frequency_cm-1": 215, "symmetry": "Eg", "relative_intensity": null, "raman_active": true, "kinetic_energy": "O 92%"}, {"frequency_cm-1": 223, "symmetry": "A2g", "relative_intensity": null, "raman_active": false, "kinetic_energy": "O 97%", "motion": "turns NO₃ groups"}, {"frequency_cm-1": 223, "symmetry": "A2u (∥ c)", "relative_intensity": 0, "raman_active": false, "kinetic_energy": "O 97%", "motion": "turns NO₃ groups"}, {"frequency_cm-1": 224, "symmetry": "A1g", "relative_intensity": null, "raman_active": true, "kinetic_energy": "O 77%, N 23%", "motion": "shifts NO₃ groups"}, {"frequency_cm-1": 227, "symmetry": "A1u", "relative_intensity": null, "raman_active": false, "kinetic_energy": "O 77%, N 23%", "motion": "shifts NO₃ groups"}, {"frequency_cm-1": 239, "symmetry": "Eu (⊥ c)", "relative_intensity": 3, "raman_active": false, "kinetic_energy": "O 92%"}, {"frequency_cm-1": 246, "symmetry": "Eg", "relative_intensity": null, "raman_active": true, "kinetic_energy": "O 96%", "motion": "turns NO₃ groups"}, {"frequency_cm-1": 261, "symmetry": "Eu (⊥ c)", "relative_intensity": 6, "raman_active": false, "kinetic_energy": "O 69%, U 26%"}, {"frequency_cm-1": 262, "symmetry": "Eg", "relative_intensity": null, "raman_active": true, "kinetic_energy": "O 64%, U 31%"}, {"frequency_cm-1": 714, "symmetry": "A2u (∥ c)", "relative_intensity": 0, "raman_active": false, "kinetic_energy": "O 96%", "motion": "bends NO₃ groups"}, {"frequency_cm-1": 715, "symmetry": "A2g", "relative_intensity": null, "raman_active": false, "kinetic_energy": "O 96%", "motion": "bends NO₃ groups"}, {"frequency_cm-1": 718, "symmetry": "Eu (⊥ c)", "relative_intensity": 0, "raman_active": false, "kinetic_energy": "O 96%", "motion": "bends NO₃ groups"}, {"frequency_cm-1": 718, "symmetry": "Eg", "relative_intensity": null, "raman_active": true, "kinetic_energy": "O 96%", "motion": "bends NO₃ groups"}, {"frequency_cm-1": 741, "symmetry": "Eg", "relative_intensity": null, "raman_active": true, "kinetic_energy": "O 92%", "motion": "bends NO₃ groups"}, {"frequency_cm-1": 741, "symmetry": "Eu (⊥ c)", "relative_intensity": 6, "raman_active": false, "kinetic_energy": "O 92%", "motion": "bends NO₃ groups"}, {"frequency_cm-1": 750, "symmetry": "A1g", "relative_intensity": null, "raman_active": true, "kinetic_energy": "O 93%", "motion": "bends NO₃ groups"}, {"frequency_cm-1": 753, "symmetry": "A1u", "relative_intensity": null, "raman_active": false, "kinetic_energy": "O 94%", "motion": "bends NO₃ groups"}, {"frequency_cm-1": 806, "symmetry": "Eu (⊥ c)", "relative_intensity": 0, "raman_active": false, "kinetic_energy": "N 77%, O 23%", "motion": "bends NO₃ groups"}, {"frequency_cm-1": 806, "symmetry": "A2g", "relative_intensity": null, "raman_active": false, "kinetic_energy": "N 76%, O 24%", "motion": "bends NO₃ groups"}, {"frequency_cm-1": 807, "symmetry": "Eg", "relative_intensity": null, "raman_active": true, "kinetic_energy": "N 76%, O 24%", "motion": "bends NO₃ groups"}, {"frequency_cm-1": 808, "symmetry": "A2u (∥ c)", "relative_intensity": 1, "raman_active": false, "kinetic_energy": "N 77%, O 23%", "motion": "bends NO₃ groups"}, {"frequency_cm-1": 876, "symmetry": "A1g", "relative_intensity": null, "raman_active": true, "kinetic_energy": "O 100%", "motion": "stretches U–O"}, {"frequency_cm-1": 882, "symmetry": "A1u", "relative_intensity": null, "raman_active": false, "kinetic_energy": "O 100%", "motion": "stretches U–O"}, {"frequency_cm-1": 953, "symmetry": "A2u (∥ c)", "relative_intensity": 24, "raman_active": false, "kinetic_energy": "O 88%", "motion": "stretches U–O"}, {"frequency_cm-1": 959, "symmetry": "A2g", "relative_intensity": null, "raman_active": false, "kinetic_energy": "O 88%", "motion": "stretches U–O"}, {"frequency_cm-1": 1051, "symmetry": "Eu (⊥ c)", "relative_intensity": 5, "raman_active": false, "kinetic_energy": "O 97%", "motion": "stretches N–O symmetrically"}, {"frequency_cm-1": 1052, "symmetry": "Eg", "relative_intensity": null, "raman_active": true, "kinetic_energy": "O 97%", "motion": "stretches N–O symmetrically"}, {"frequency_cm-1": 1054, "symmetry": "A1g", "relative_intensity": null, "raman_active": true, "kinetic_energy": "O 97%", "motion": "stretches N–O symmetrically"}, {"frequency_cm-1": 1055, "symmetry": "A1u", "relative_intensity": null, "raman_active": false, "kinetic_energy": "O 97%", "motion": "stretches N–O symmetrically"}, {"frequency_cm-1": 1269, "symmetry": "A2u (∥ c)", "relative_intensity": 0, "raman_active": false, "kinetic_energy": "N 71%, O 29%", "motion": "stretches N–O antisymmetrically"}, {"frequency_cm-1": 1283, "symmetry": "Eu (⊥ c)", "relative_intensity": 62, "raman_active": false, "kinetic_energy": "N 71%, O 29%", "motion": "stretches N–O antisymmetrically"}, {"frequency_cm-1": 1287, "symmetry": "A2g", "relative_intensity": null, "raman_active": false, "kinetic_energy": "N 71%, O 29%", "motion": "stretches N–O antisymmetrically"}, {"frequency_cm-1": 1299, "symmetry": "Eg", "relative_intensity": null, "raman_active": true, "kinetic_energy": "N 71%, O 29%", "motion": "stretches N–O antisymmetrically"}, {"frequency_cm-1": 1536, "symmetry": "Eu (⊥ c)", "relative_intensity": 100, "raman_active": false, "kinetic_energy": "N 67%, O 33%", "motion": "stretches N–O antisymmetrically"}, {"frequency_cm-1": 1539, "symmetry": "A1g", "relative_intensity": null, "raman_active": true, "kinetic_energy": "N 67%, O 33%", "motion": "stretches N–O antisymmetrically"}, {"frequency_cm-1": 1541, "symmetry": "Eg", "relative_intensity": null, "raman_active": true, "kinetic_energy": "N 68%, O 32%", "motion": "stretches N–O antisymmetrically"}, {"frequency_cm-1": 1571, "symmetry": "A1u", "relative_intensity": null, "raman_active": false, "kinetic_energy": "N 68%, O 32%", "motion": "stretches N–O antisymmetrically"}]}, "structure": {"cell": {"a": 9.688, "c": 19.514}, "sites": [["Cs", "6b", 0, 0, 0], ["U", "6a", 0, 0, 0.25], ["N", "18e", 0.3012, 0, 0.25], ["O", "12c", 0, 0, 0.1595], ["O", "18e", 0.4262, 0, 0.25], ["O", "36f", 0.0384, 0.4999, 0.9123]], "relaxed_in": "r²SCAN", "starting_structure": "a calculated one from the Materials Project"}, "ground_state": {"method": "r²SCAN", "program": "dft", "energy_above_hull_meV_per_atom": 0, "magnetic_order": "none"}, "notes_on_the_results": {"notes": ["The Born charges, as means over directions and each element's atoms, are 1.43 for Cs, 4.03 for U, 1.91 for N and −1.02 for O. A line's dipole needn't follow from the mean Born charges, since their principal values run from 0.23 to 3.31 for N and from −2.31 to −0.23 for O."]}, "run_times": {"this_property": ["r²SCAN DFPT Γ-point phonons, permittivity and Born charges with their ground state (32 atoms, 3×3×3 k-mesh): 12 min on 16 vCPUs (AMD EPYC)."]}}